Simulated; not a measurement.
{"property": "migration barrier of a dopant or an impurity", "host": "Ir", "host_structure": "fcc", "guest": "Ag", "defect": "Ag on a site of Ir, paired with a vacancy of Ir", "definition": "The highest point of the lowest path that was found on which the guest can travel without end in at least one direction, counted from the defect's lowest form (a form is a relaxed local minimum). As for diffusion in equilibrium, the path needn't pass through that form, though a guest that starts there has to get out of it first. Only paths on which the vacancy stays within 3.9 Å of the guest's site count, so the path has any way that the vacancy needs round the guest as well as their exchange. It leaves out the energy to form the vacancy.", "method": "Plane-wave PAW DFT in our DFT code, on the host's r²SCAN lattice, with the supercell fixed and all atoms free. Forms were relaxed from many starts and joined by climbing-image elastic bands, in r²SCAN at 420 eV, in 108 sites with 2×2×2 k-points. In all it took 7 relaxations and 9 bands in r²SCAN. r²SCAN's barrier is from single points on the deciding structures, at 520 eV with 4×4×4 k-points. It has no spin polarisation. There is no zero-point, thermal, spin–orbit or added dispersion term.", "known_errors": "r²SCAN missed 10 measured activation energies of solutes in Cu and Al by 0.23 eV on average (at worst 0.56 too low). No other host was checked. The search can miss a lower form or path. A second one, with other random starts and twice the effort, moved 3 of 97 barriers by over 0.1 eV. VASP, on the same structures, came within 0.02 eV of 18 r²SCAN barriers of closed-shell defects in hosts with a gap, on average, and 0.11 at worst.", "migration_barrier_eV": {"r2SCAN": 2.69}, "r2SCAN_barrier_is_for_travel": "in all three dimensions", "highest_hop_in_which_the_guest_moves": {"top_over_the_lowest_form_eV": {"r2SCAN": 1.07}, "top_over_its_own_lower_end_in_r2SCAN_as_relaxed_eV": 1.28}, "diffusion_by_thermal_vacancies": {"about": "The activation energy is the formation energy, less the binding (positive if they attract), plus the migration barrier, all in r²SCAN.", "r2SCAN_vacancy_formation_eV": 1.58, "r2SCAN_binding_of_the_lowest_pair_eV": 0.18, "r2SCAN_activation_energy_eV": 4.09}, "directions": {"about": "These are r²SCAN's as relaxed, and those by extent count from form A. Directions and planes are in the conventional cell, and stand for their equivalents, which together may span more dimensions than one path does. All but the lowest had a lighter search, and so are upper bounds.", "r2SCAN_barriers_by_extent_of_travel_eV": {"in all three dimensions": 2.82}}, "path": {"about": "Structures and energies here are r²SCAN's as relaxed, before the final single points, and energies count from form A. A letter stands for all of a form's copies by symmetry, and a hop may be taken either way. Up to five of the lowest forms are listed, with those on the path. Other atoms than those named may lie well off their sites.", "forms": {"A": {"r2SCAN_energy_eV": 0.0, "is": "Ag on a site of Ir, with a site of Ir empty 2.7 Å from its own. Nearest to the guest are 11 Ir at 2.71 to 2.87 Å."}, "B": {"r2SCAN_energy_eV": 0.31, "is": "Ag on a site of Ir, with a site of Ir empty 3.8 Å from its own. Nearest to the guest are 12 Ir at 2.75 to 2.77 Å."}}, "hops": [{"hop": 1, "between": ["A", "B"], "largest_moves": "Ir by 2.6 Å", "r2SCAN_energies_along_it_eV": [0.0, 0.52, 2.17, 2.82, 2.39, 1.64, 0.83, 0.31], "is_the_highest": true}, {"hop": 2, "between": ["A", "A"], "largest_moves": "Ag by 2.5 Å", "r2SCAN_energies_along_it_eV": [0.0, 0.36, 1.07, 1.28, 1.04, 0.35, 0.0]}], "a_sequence_of_hops_that_repeats": [1, 1, 2], "at_the_highest_saddle": "Nearest to the guest are 12 Ir at 2.72 to 2.94 Å."}, "r2SCAN_as_relaxed_by_sites_in_the_supercell_eV": {"108": 2.82}, "structures": {"about": "The cells are the host's r²SCAN ones. The atoms are those within 4.5 Å of the guest, in Å from it, as r²SCAN relaxed them. The saddle needn't lie beside the lowest form.", "space_group": "Fm-3m (225)", "conventional_cell_ang": [[3.844, 0.0, 0.0], [0.0, 3.844, 0.0], [0.0, 0.0, 3.844]], "supercell_ang": [[0.0, 0.0, 11.533], [11.533, 0.0, 0.0], [0.0, 11.533, 0.0]], "lowest_form": ["Ag 0.00 0.00 0.00", "Ir -0.08 1.87 1.96", "Ir 1.87 -0.08 1.96", "Ir 1.87 -0.08 -1.96", "Ir -0.08 1.87 -1.96", "Ir -2.02 1.86 0.00", "Ir 1.86 -2.02 0.00", "Ir -0.09 -2.03 1.93", "Ir -2.03 -0.09 1.93", "Ir -2.03 -0.09 -1.93", "Ir -0.09 -2.03 -1.93", "Ir -2.03 -2.03 0.00", "Ir 3.72 -0.07 0.00", "Ir -0.07 3.72 0.00", "Ir -0.09 -0.09 3.83", "Ir -0.09 -0.09 -3.83", "Ir -0.09 -3.92 0.00", "Ir -3.92 -0.09 0.00"], "highest_saddle": ["Ag 0.00 0.00 0.00", "Ir -0.10 1.88 1.96", "Ir -0.10 1.88 -1.96", "Ir 1.91 -1.96 0.00", "Ir -2.04 1.86 0.00", "Ir 1.84 -0.11 2.05", "Ir 1.84 -0.11 -2.05", "Ir -0.09 -2.02 1.94", "Ir -0.09 -2.02 -1.94", "Ir -2.04 -0.09 1.93", "Ir -2.04 -0.09 -1.93", "Ir -2.04 -2.04 0.00", "Ir 2.78 0.96 0.00", "Ir -0.08 3.72 0.00", "Ir -0.11 -0.09 3.84", "Ir -0.11 -0.09 -3.84", "Ir -0.09 -3.91 0.00", "Ir -3.96 -0.09 0.00"]}, "warnings_in_any_run_including_those_set_aside": {"cutoff_below_recommended": "The cutoff of 420 eV is below the recommended 500 eV."}, "run_times": ["a stretch of the search, which is many r²SCAN relaxations and elastic bands, in our DFT code, 2 runs (107 atoms): 1,652 to 6,677 s each on 16 vCPUs (AMD EPYC).", "r²SCAN single point, at the higher cutoff and on the finer mesh, in our DFT code, 4 runs (107 atoms): 373 to 753 s each on 16 vCPUs (AMD EPYC).", "r²SCAN relaxation and single point of a cell without the pair, in our DFT code, 3 runs (107 to 108 atoms): 458 to 623 s each on 16 vCPUs (AMD EPYC)."]}